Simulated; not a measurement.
{"formula": "Rb2BaPu3O12", "space_group": "P-1", "property": "Bader charges", "method": {"name": "r²SCAN+U (U = 1 eV on Pu), with Bader's analysis of the density", "program": "our DFT code", "known_error": "In our tests on over 100 crystals, our DFT code's and VASP's mean charges of an element differed by 0.01 e in the median, and by about 0.3 e at most, in perchlorates, where our DFT code's match a calculation with all the electrons."}, "notes": ["Sites are numbered by element in the order of the structure's list, and are given only where an element's atoms differ by 0.05 e or more.", "A Bader charge is not an oxidation state: in a salt it's usually smaller, and in an alloy it also counts how the atoms share the space.", "Our own script averages the atoms' charges, and gives any maximum of the density on a bond between two like atoms of a non-metal or metalloid to those atoms.", "The values leave out spin–orbit coupling.", "The remaining notes are on the crystal's structure and ground state.", "With spin–orbit coupling a gap in r²SCAN+U is usually too narrow, so it needn't be nearer the real one than the gap without.", "r²SCAN+U can choose the wrong magnetic order, or give one to a crystal that really has none.", "With a U, an order of the f orbitals can distort a crystal far more than it really does."], "caution": "The crystal's structure or ground state is in some doubt; see the notes after the results.", "structure": {"cell": {"a": 7.332, "b": 7.339, "c": 7.454, "alpha": 65.4, "beta": 65.28, "gamma": 66.92}, "sites": [["Rb", "2i", 0.3999, 0.4035, 0.3771], ["Ba", "1a", 0, 0, 0], ["Pu", "1b", 0, 0, 0.5], ["Pu", "1c", 0, 0.5, 0], ["Pu", "1d", 0.5, 0, 0], ["O", "2i", 0.1135, 0.7332, 0.7405], ["O", "2i", 0.1253, 0.1392, 0.542], ["O", "2i", 0.1272, 0.5484, 0.1333], ["O", "2i", 0.2643, 0.2715, 0.8958], ["O", "2i", 0.2724, 0.8857, 0.2476], ["O", "2i", 0.4562, 0.8806, 0.8564]], "relaxed_in": "r²SCAN+U (U = 1 eV on Pu)", "starting_structure": "a calculated one from the Alexandria database"}, "values": {"mean_charges_e": {"Rb": 0.91, "Ba": 1.66, "Pu": 2.76, "O": -0.98}, "charges_of_unlike_sites_e": {"Pu1": 2.72, "Pu2": 2.78, "Pu3": 2.78, "O1": -1.08, "O2": -0.88, "O3": -0.89, "O4": -1.07, "O5": -1.07, "O6": -0.89}, "mean_basin_volumes_Å3": {"Rb": 28.3, "Ba": 23.3, "Pu": 13.5, "O": 16.3}}, "ground_state": {"method": "r²SCAN+U", "program": "our DFT code", "energy_above_hull_meV_per_atom": 39, "magnetic_order": "ferrimagnetic", "kind_of_order_is_decided_in_this_method": false}, "notes_on_the_results": {"notes": ["The remaining notes are on the crystal's structure and ground state.", "The crystal's relaxation began in space group R-3m with 18 atoms in the primitive cell, and didn't keep that symmetry.", "The ground state's moments on plutonium are the spins alone, without the orbital moments that spin–orbit coupling brings. The real moments on plutonium, and their order, may be quite different, or they may vanish.", "The magnetic order is undecided, since the lowest states are too close to rank with confidence."]}, "run_times": {"this_property": ["Our DFT code, r²SCAN+U single point with Bader charges (18 atoms, 144 k-points, spin-polarised): 73 s on 16 vCPUs (Intel Xeon)."]}}